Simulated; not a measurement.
{"material": "amorphous SnO₂", "defect": "P in place of O", "method": "These results are calculated by density functional theory, in the hybrid HSE06 unless a key names another functional. The film is modelled by 6 periodic cells, with no surface, which were chosen from 8 for a low energy and a wide gap. First the learned potential PET-MAD-S 1.6 quenched them from the melt at about 60 K/ps, with springs to keep hot anions from pairing. r²SCAN then aged each by keeping whichever of over 100 local disturbances lowered it, and r²SCAN+rVV10 relaxed it to zero stress. Plain r²SCAN then relaxed its atoms once more. Each site is a random O atom of a cell. The film only relaxes about the defect, and isn't melted or annealed with it, so an impurity that was there during growth may be bonded otherwise. Our plane-wave PAW DFT code relaxed each charge at fixed volume and spin, first in r²SCAN (500 eV) from distorted starts and from the neighbouring charges' structures, and then in HSE06 (450 eV) from the best of those, at the k-point (¼, ¼, ¼), with Γ too for the band edges. Spin–orbit coupling and zero-point motion are left out. Charged cells have Kumagai and Oba's correction, and vertical levels that of Gake et al., both in our own code, with the film's dielectric constants from perturbation theory in r²SCAN, at Γ in one to three of its cells.", "known_error": "In our tests, mostly on vacancies, H and main-group guests in oxides and nitrides, a site's thermodynamic level in HSE06 moved by 0.05 eV in VASP at the same structures (root mean square), by 0.2 in a cell four times as large, and by 0.2 with 60% more starts, which moved a mean of six sites by 0.1. Most hardly moved, and a few by 1 eV or more. Those starts moved HSE06's vertical levels by 0.4 eV, and formation energies in both HSE06 and r²SCAN by 0.2, apart from two sites in Si₃N₄. Where we compared them, HSE06's gaps of such cells lay from about 1.5 eV under measured ones (SiO₂ and AlN) to about 1 over (Nb₂O₅), so whether a level near an edge is in a real film's gap isn't settled.", "check_against_measurements": "In HSE06, eleven vertical levels in amorphous oxides were 0.9 eV from measured absorption, photoemission and detrapping energies (root mean square), which misses our bar of 0.6, though an absorption also has the attraction that these leave out. The error in a change was 1.2 eV, against 2.1 for predicting none. HSE06's thermodynamic levels in two silicate glasses failed against redox potentials in melts: under 80% of pairs were in order, and changes were worse than predicting none. A melt compensates each charge and these cells don't, and the errors follow the defect's charge, by about 1 eV for each unit.", "warnings": [], "definitions": "A level is the Fermi level at which two relaxed charges are equal in energy, whatever barrier lies between them. A vertical level keeps the atoms of its first charge, and has no attraction between electron and hole. Each method's edges are its own highest filled and lowest empty levels of the same cell with nothing added. They can be tail states, and they and the film's own traps can lie on the miscoordinated atoms that a fast quench leaves. U is the level at which a charge gains an electron less that at which it loses one. It is given only at sites where every carrier is on or beside the defect, so its mean needn't be the difference of the mean levels. A carrier counts as spread if under about half of it lies in a sphere of 15 atoms' volume. So small a cell can't hold a shallow, hydrogen-like state. A state with no unpaired electron is spin-restricted. Each method has its own state of each charge, which is the lowest that it found, except that one with a spread carrier has to be 0.7 eV lower to count, and one with a carrier trapped elsewhere 0.5 eV. Charges that weren't tried can be lower, as the film itself can trap further carriers. A bond is any contact within 0.45 Å of the covalent radii's sum that no third atom bridges at over 80°. Formation energies have the Fermi level at the method's own valence edge, and exchange atoms with black P and O₂ molecules. They leave out what the glass itself gained, where undoing the defect shows a gain.", "charges_tried": ["+1", "0", "−1"], "sites": 6, "levels": [{"charges": "+1/0", "above_valence_edge_in_hse06_ev": {"mean": 3.21, "sites": 1}, "below_conduction_edge_in_hse06_ev": {"mean": -0.8, "sites": 1}, "above_valence_edge_by_site_in_hse06_ev": [3.21, null, null, null, null, null], "notes_on_hse06": ["At 5 of the 6 sites there is no value, as a carrier is spread over the cell at charge 0.", "At 1 of the 6 sites it lies above the conduction edge, so charge 0 is at best metastable.", "At 1 of the 6 sites a carrier lies mainly on the film's atoms beyond the defect's first neighbours at charge +1 and 0, in a trap that the film has anyway or that the defect made."]}, {"charges": "0/−1", "above_valence_edge_in_hse06_ev": {"mean": 3.07, "sites": 1}, "below_conduction_edge_in_hse06_ev": {"mean": -0.66, "sites": 1}, "above_valence_edge_by_site_in_hse06_ev": [3.07, null, null, null, null, null], "notes_on_hse06": ["At 3 of the 6 sites there is no value, as a carrier is spread over the cell at charge 0.", "At 2 of the 6 sites there is no value, as a carrier is spread over the cell at charge 0 and −1.", "At 1 of the 6 sites it lies above the conduction edge, so charge −1 is at best metastable.", "At 1 of the 6 sites a carrier lies mainly on the film's atoms beyond the defect's first neighbours at charge 0 and −1, in a trap that the film has anyway or that the defect made."]}, {"charges": "+1/−1", "above_valence_edge_in_hse06_ev": {"mean": 3.14, "standard_deviation": 0.15, "sites": 4}, "below_conduction_edge_in_hse06_ev": {"mean": -0.83, "standard_deviation": 0.11, "sites": 4}, "above_valence_edge_by_site_in_hse06_ev": [3.14, 2.99, null, null, 3.08, 3.36], "above_valence_edge_where_all_carriers_are_on_or_beside_the_defect_in_hse06_ev": {"mean": 3.04, "standard_deviation": 0.06, "sites": 2}, "above_valence_edge_in_r2scan_ev": {"mean": 2.31, "standard_deviation": 0.14, "sites": 4}, "notes_on_hse06": ["At 4 of the 6 sites it lies above the conduction edge, so charge −1 is at best metastable.", "At 2 of the 6 sites there is no value, as a carrier is spread over the cell at charge −1.", "At 1 of the 6 sites a carrier lies mainly on the film's atoms beyond the defect's first neighbours at charge +1 and −1, in a trap that the film has anyway or that the defect made.", "At 1 of the 6 sites a carrier lies mainly on the film's atoms beyond the defect's first neighbours at charge +1, in a trap that the film has anyway or that the defect made."]}], "vertical_levels": [{"from_charge": "−1", "to_charge": "0", "above_valence_edge_in_hse06_ev": {"mean": 1.44, "standard_deviation": 0.42, "sites": 3}, "below_conduction_edge_in_hse06_ev": {"mean": 0.85, "standard_deviation": 0.39, "sites": 3}, "above_valence_edge_by_site_in_hse06_ev": [null, 1.07, null, null, 1.9, 1.34], "notes_on_hse06": ["At 3 of the 6 sites there is no value, as a carrier lay away from the defect, the orbital nearest the gap wasn't the defect's, the changed state wasn't found on it, or a calculation failed. The mean leaves such sites out."]}], "states_in_hse06": [{"charge": "+1", "sites_by_where_its_carriers_lie": {"some trapped elsewhere in the film": 3, "on or beside the defect": 3}, "sites_where_it_is_the_lowest_of_the_charges_tried_somewhere_in_the_gap": 6, "sites_by_unpaired_electrons": {"0": 6}, "sites_with_a_new_bond_between_anions": {"O–P": 6}, "the_guests_spin_and_bonds_are_of": "the 3 of these sites with no carrier elsewhere", "bonds_of_the_added_P": {"Sn": {"mean_number": 3.0, "mean_length_angstrom": 2.53}, "O": {"mean_number": 1.3, "mean_length_angstrom": 1.65}}, "formation_energy_in_r2scan_ev": {"mean": 2.11, "standard_deviation": 0.82, "sites": 6}}, {"charge": "0", "sites_by_where_its_carriers_lie": {"some spread over the cell": 5, "some trapped elsewhere in the film": 1}, "sites_where_it_is_the_lowest_of_the_charges_tried_somewhere_in_the_gap": 0, "sites_by_unpaired_electrons": {"1": 1}, "sites_by_element_with_most_spin": {"Sn": 1}, "sites_with_a_new_bond_between_anions": {"O–P": 1}, "spin_on_the_added_P_where_the_state_has_unpaired_electrons": {"mean": 0.02, "sites": 1}, "bonds_of_the_added_P": {"O": {"mean_number": 2.0, "mean_length_angstrom": 1.52}, "Sn": {"mean_number": 2.0, "mean_length_angstrom": 2.48}}}, {"charge": "−1", "sites_by_where_its_carriers_lie": {"on or beside the defect": 3, "some spread over the cell": 2, "some trapped elsewhere in the film": 1}, "sites_where_it_is_the_lowest_of_the_charges_tried_somewhere_in_the_gap": 0, "sites_by_unpaired_electrons": {"0": 4}, "sites_with_a_new_bond_between_anions": {"O–P": 2}, "the_guests_spin_and_bonds_are_of": "the 3 of these sites with no carrier elsewhere", "bonds_of_the_added_P": {"Sn": {"mean_number": 3.7, "mean_length_angstrom": 2.53}, "O": {"mean_number": 0.3, "mean_length_angstrom": 1.77}}, "formation_energy_in_r2scan_ev": {"mean": 6.81, "standard_deviation": 0.38, "sites": 4}}], "film": {"cells": 6, "atoms_in_a_cell": {"O": 70, "Sn": 35}, "atoms_of_all_its_cells_by_number_of_bonds_in_r2scan": {"O": {"2": 32, "3": 369, "4": 19}, "Sn": {"5": 31, "6": 161, "7": 18}}, "density_in_r2scan_rvv10_g_per_cm3": 6.65, "static_dielectric_constant_in_r2scan": 14.85, "electronic_dielectric_constant_in_r2scan": 4.44, "gap_in_hse06_ev": 2.31, "gap_in_r2scan_ev": 1.22, "cells_found_to_trap_one_hole_stably_with_nothing_added_in_hse06": "6 of 6", "level_of_that_hole_above_valence_edge_in_hse06_ev": {"mean": 0.95, "standard_deviation": 0.16, "sites": 6}, "cells_found_to_trap_one_electron_stably_with_nothing_added_in_hse06": "0 of 6"}, "run_times": ["a batch of r²SCAN relaxations in our DFT code, 108 runs (105 atoms): 14 to 871 s each on 16 vCPUs (AMD EPYC, Intel Xeon).", "a batch of r²SCAN single points in our DFT code, 6 runs (105 atoms): 9 to 14 s each on 16 vCPUs (AMD EPYC).", "a batch of HSE06 relaxations in our DFT code, 37 runs (2 to 105 atoms): 22 to 1,751 s each on 16 vCPUs (AMD EPYC, Intel Xeon).", "a batch of HSE06 single points in our DFT code, 9 runs (105 atoms): 34 to 361 s each on 16 vCPUs (AMD EPYC)."]}